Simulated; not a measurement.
{"formula": "Sr2Pt4Sn3Bi", "space_group": "P-4m2", "property": "plasma frequency and Fermi velocity", "method": {"name": "r²SCAN", "program": "The DFT code and BoltzTraP2 26.3.1", "known_error": "In our tests on 28 metals, its plasma frequencies missed the measured ones by 13% in the median and were mostly too high, most of all in the magnets Fe and FeSn, at 1.7 and 2.6 times the measured."}, "notes": ["BoltzTraP2 interpolated the bands from 228 irreducible k-points. The sums over the Fermi surface are at 300 K, without spin–orbit coupling. The plasma frequency is Drude's, unscreened. All electrons are taken to have one mean free path λ, which isn't calculated. Correlations that make electrons heavier are left out."], "structure": {"cell": {"a": 4.756, "c": 10.554}, "sites": [["Sr", "2g", 0, 0.5, 0.2404], ["Pt", "1a", 0, 0, 0], ["Pt", "1b", 0.5, 0.5, 0], ["Pt", "2g", 0, 0.5, 0.633], ["Sn", "1c", 0.5, 0.5, 0.5], ["Sn", "2g", 0, 0.5, 0.8825], ["Bi", "1d", 0, 0, 0.5]], "relaxed_in": "r²SCAN", "starting_structure": "a calculated one from the Alexandria database"}, "values": {"plasma_frequency_eV": 4.41, "rms_fermi_velocity_1e5_m_per_s": 6.39, "resistivity_times_mean_free_path_1e-16_ohm_m2": 17.0, "lowest_plasma_frequency_eV": 2.51, "highest_plasma_frequency_eV": 5.1, "resistivity_times_mean_free_path_along_best_axis_1e-16_ohm_m2": 12.4, "resistivity_times_mean_free_path_along_worst_axis_1e-16_ohm_m2": 64.3}, "ground_state": {"method": "r²SCAN", "program": "dft", "energy_above_hull_meV_per_atom": 32, "magnetic_order": "none"}, "notes_on_the_results": {"notes": ["The plasma frequency is 5.10 eV in the ab plane and 2.51 along c, with a root mean square of 4.41. On their own k-mesh, these sums have 0.43 states per eV and atom at the Fermi level.", "The resistivity times λ is 12.4 × 10⁻¹⁶ Ω m² in the ab plane and 64.3 along c, with a harmonic mean of 17.0."]}, "run_times": {"this_property": ["r²SCAN single point with band energies (10 atoms, 192 k-points, bands at 40 k-points): 29 s on 4 vCPUs (AMD EPYC).", "r²SCAN single point with band energies, 4 runs (10 atoms, 192 k-points): from 13 s (bands at 105 k-points) to 45 s (bands at 320 k-points) on 16 vCPUs (AMD EPYC), summing to 1.8 min.", "BoltzTraP2, band interpolation and Boltzmann transport, 3 runs (10 atoms, 6 bands): from 5 s (40 irreducible k-points) to 8 s (228 irreducible k-points) on 4 vCPUs (AMD EPYC), summing to 19 s.", "Together these used 33 vCPU-minutes."]}}